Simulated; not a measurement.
{"formula": "LaSc2Ag", "space_group": "P4mm", "property": "plasma frequency and Fermi velocity", "method": {"name": "r²SCAN", "program": "The DFT code and BoltzTraP2 26.3.1", "known_error": "In our tests on 28 metals, its plasma frequencies missed the measured ones by 13% in the median and were mostly too high, most of all in the magnets Fe and FeSn, at 1.7 and 2.6 times the measured."}, "notes": ["BoltzTraP2 interpolated the bands from 192 irreducible k-points. The sums over the Fermi surface are at 300 K, without spin–orbit coupling. The plasma frequency is Drude's, unscreened. All electrons are taken to have one mean free path λ, which isn't calculated. Correlations that make electrons heavier are left out.", "These are the figures of the magnetic order that is given, and can change much with that order.", "The remaining notes are on the crystal's structure and ground state.", "r²SCAN can give a metal moments that are too large, or that the real one lacks, and can choose the wrong order."], "caution": "The crystal's structure or ground state is in some doubt; see the notes after the results.", "structure": {"cell": {"a": 3.453, "c": 8.685}, "sites": [["La", "1a", 0, 0, 0], ["Sc", "1a", 0, 0, 0.4437], ["Sc", "1b", 0.5, 0.5, 0.6861], ["Ag", "1b", 0.5, 0.5, 0.2675]], "relaxed_in": "r²SCAN", "starting_structure": "a calculated one from the Alexandria database"}, "values": {"plasma_frequency_eV": 2.88, "rms_fermi_velocity_1e5_m_per_s": 3.42, "resistivity_times_mean_free_path_1e-16_ohm_m2": 21.7, "lowest_plasma_frequency_eV": 1.7, "highest_plasma_frequency_eV": 3.31, "resistivity_times_mean_free_path_along_best_axis_1e-16_ohm_m2": 16.6, "resistivity_times_mean_free_path_along_worst_axis_1e-16_ohm_m2": 55.3, "spin_polarisation_of_current_percent": -1}, "ground_state": {"method": "r²SCAN", "program": "dft", "energy_above_hull_meV_per_atom": 58, "magnetic_order": "ferromagnetic", "kind_of_order_is_decided_in_this_method": false}, "notes_on_the_results": {"notes": ["The plasma frequency is 3.31 eV in the ab plane and 1.70 along c, with a root mean square of 2.88.", "The resistivity times λ is 16.6 × 10⁻¹⁶ Ω m² in the ab plane and 55.3 along c, with a harmonic mean of 21.7.", "The mean plasma frequency is 2.02 eV for the majority spin and 2.04 eV for the minority spin, which add in squares. In these sums the two spins have 0.30 and 0.40 states per eV and atom, with root-mean-square velocities of 3.68 and 3.21 × 10⁵ m/s. With one relaxation time, the current's spin polarisation is 1%, in favour of the minority spin.", "The remaining notes are on the crystal's structure and ground state.", "The magnetic order is undecided, since the lowest states are too close to rank with confidence."]}, "run_times": {"this_property": ["r²SCAN single point with band energies, 3 runs (4 atoms, 2,048 k-points, spin-polarised): from 31 s (bands at 192 k-points) to 66 s (bands at 84 k-points) on 16 vCPUs (Intel Xeon), summing to 2.2 min.", "BoltzTraP2, band interpolation and Boltzmann transport, 2 runs (4 atoms): 3 s (8 bands, 84 irreducible k-points) and 3 s (9 bands, 192 irreducible k-points) on 4 vCPUs (AMD EPYC).", "Together these used 36 vCPU-minutes."]}}